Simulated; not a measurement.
{"formula": "MnRuSn4", "space_group": "I4/mcm", "property": "altermagnetism and spin splitting", "method": {"name": "r²SCAN", "program": "dft", "known_error": "Its classing of a given order agreed with a second analysis for all 137 antiferromagnets in our tests, and r²SCAN overstated the largest splitting by 40% in the one metal that we set against photoemission (Yang et al., arXiv:2405.12575)."}, "notes": ["The remaining notes are on the crystal's structure and ground state.", "r²SCAN can give a metal moments that are too large, or that the real one lacks, and can choose the wrong order."], "values": {"is_altermagnet": true, "largest_spin_moment_within_a_sphere_μB": 4.03, "wave_type": "g", "mean_splitting_in_the_top_1_eV_of_filled_states_eV": 0.079, "mean_splitting_in_the_bottom_1_eV_of_empty_states_eV": 0.063, "largest_splitting_in_those_filled_states_eV": 0.693, "largest_spin_polarisation_of_a_current_percent": 0, "is_clearly_below_other_sorts_of_order": true, "best_other_order_less_best_altermagnet_meV_per_magnetic_atom": 30}, "structure": {"cell": {"a": 6.666, "c": 11.219}, "sites": [["Mn", "4c", 0, 0, 0], ["Ru", "4a", 0, 0, 0.25], ["Sn", "16l", 0.1565, 0.6565, 0.1361]], "relaxed_in": "r²SCAN", "starting_structure": "a calculated one from the Alexandria database"}, "ground_state": {"method": "r²SCAN", "program": "dft", "energy_above_hull_meV_per_atom": 0, "magnetic_order": "antiferromagnetic"}, "notes_on_the_results": {"notes": ["In the calculated order, spins are opposed in all of the Mn–Mn pairs at 4.71 Å and in all at 5.61 Å. The real crystal's pattern can be another.", "It is an altermagnet, of g-wave type. No translation or inversion takes one spin's atoms to the other's, but a twofold rotation does. So the two spins' bands are split, with a sign that changes across four surfaces through Γ. Of the orders that were searched, the best that isn't an altermagnet lies 33 meV per Mn higher. That compares the best order of each sort on the structure and k-points of the search's rougher runs, and so leaves out what each gains by relaxing. An order that alternates from cell to cell is no altermagnet. For each of the 3 distinct ways to double the cell, the one that is most like this order was also run, with no atom moved from this order's own relaxed structure. The lowest of those, which alternates across the (001) planes, lies 30 meV per Mn higher. The energy that is given for the best other order counts the lowest of the doubled cells too.", "The splittings leave out spin–orbit coupling, and are between each band and the same band of the other spin at its k-point. A mean splitting is over a mesh of 1,009 k-points that is skewed to keep off the planes where symmetry allows no splitting. The largest splitting found in the top 1 eV of the filled states is 0.69 eV, between −0.54 and +0.15 eV from the Fermi level, at a point near k = (0.59, 0.19, 0). Bands are paired in order of energy, which understates a splitting where they cross. By its symmetry, a current is unpolarised in every direction. Here k is in the reciprocal axes of the conventional cell."]}, "run_times": {"this_property": ["r²SCAN single point with band energies (12 atoms, 432 k-points, bands at 504 k-points, spin-polarised): 2.5 min on 16 vCPUs (Intel Xeon).", "r²SCAN single point, 4 runs (spin-polarised): from 15 s (12 atoms, 6×6×6 k-mesh) to 89 s (24 atoms, 108 k-points) on 16 vCPUs (Intel Xeon), summing to 2.3 min.", "Together these used 78 vCPU-minutes."]}}